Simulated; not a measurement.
{"formula": "BaZnTe2O7", "space_group": "Ama2", "property": "point defect", "of": {"defect": "Te vacancy", "site": ["Te", "4b", 0.25, 0.4266, 0.2547]}, "method": {"name": "DD-RSH-CAM supercell at one k-point, with the atoms held where r²SCAN left them after a search in PBEsol, and corrected for its size", "program": "VASP 6.6.1, with our DFT code for the band gap and the permittivities, and pydefect 0.10.1 for the correction", "known_error": "Seven anion vacancies' levels were 0.2 eV from measured ones on average."}, "notes": ["Only the nearest neighbours are listed, so longer bonds may be left out.", "The remaining notes are on the crystal's structure and ground state.", "The gap of an oxide of Zn, Cd, In or tetravalent Sn in r²SCAN is often half the real one."], "caution": "Some of these results are doubtful; see the notes after them.", "structure": {"cell": {"a": 5.56, "b": 15.405, "c": 7.323}, "sites": [["Ba", "4b", 0.25, 0.2105, 0], ["Zn", "4b", 0.25, 0.1152, 0.4838], ["Te", "4b", 0.25, 0.4223, 0.7385], ["Te", "4b", 0.25, 0.4266, 0.2547], ["O", "4a", 0, 0, 0.1287], ["O", "4b", 0.25, 0.3654, 0.4985], ["O", "4b", 0.25, 0.4841, 0.9669], ["O", "8c", 0.006, 0.1443, 0.6894], ["O", "8c", 0.0061, 0.3442, 0.8092]], "relaxed_in": "r²SCAN", "starting_structure": "a measured one from the Crystallography Open Database"}, "values": {"host_band_gap_eV": 5.19, "stable_charges": null, "transition_levels": [{"charges": "+2/+1", "above_valence_band_eV": 0.59, "below_conduction_band_eV": 4.6}, {"charges": "+1/0", "above_valence_band_eV": 2.69, "below_conduction_band_eV": 2.5}, {"charges": "0/-2", "above_valence_band_eV": null, "below_conduction_band_eV": null}]}, "ground_state": {"method": "r²SCAN", "program": "our DFT code", "energy_above_hull_meV_per_atom": 0, "magnetic_order": "none"}, "notes_on_the_results": {"notes": ["Charges from +2 to −2 were calculated, in a supercell of 88 atoms whose images lie 10.2 Å apart. There, at one mean-value k-point, away from Γ, VASP relaxed 22 defect structures with PBEsol, and then, with r²SCAN, the best at each charge that the defect held. A relaxation stops, often at its first step in the second functional, once it is predicted to gain under 4 meV more in the first or 8 meV in the second, and that gain is counted. One that runs out of steps may have up to 50 meV left. The size correction (after Kumagai and Oba) uses a static permittivity of 9.3 to 19.0 by axis. Of two sites it is on the one that is lowest at a charge of 0, by 2.42 eV in PBEsol. Its other charges were started only there, and on another site its levels may differ.", "VASP then ran DD-RSH-CAM on five of the defect's structures and on the perfect cell, with the atoms held. Those are the states that were stable in r²SCAN or might become so, and the hybrid hasn't tested any other charge. The valence-band top is the perfect cell's highest level, moved by r²SCAN's step from its k-point to the true top, and the gap of 5.2 eV is DD-RSH-CAM's by our DFT code. These values leave out spin–orbit coupling, which hardly changes the ground state's gap. DD-RSH-CAM's share of exact exchange falls from 100% at short range to 25% at long range, which is the inverse of the crystal's electronic permittivity, and is half way between at 0.3 Å.", "The study in r²SCAN has these doubts. At a charge of −2, but for the move of the conduction-band bottom to HSE06's, electrons are bound hardly more deeply than in the perfect crystal, if at all, and may lie on the host. So that charge isn't counted. A separate search, for the crystal's neutral vacancies, which our DFT code relaxed from a learned potential's guesses, found this defect lower, with a formation energy at the valence-band top of 3.86 eV at a charge of 0, though perhaps on another site. So a stable charge or a level may be missing or wrong here. Whether a charge more negative than 0 is stable isn't known, since that turns on an energy that this method can't give. The hybrid ran only on its structures, so a level beside a charge of −2 isn't settled here either.", "As the Fermi level rises through the gap, the defect's charge seems to go from +2 to +1, then 0, then −2. (+2/+1) lies 0.59 eV above the valence-band top and 4.60 eV below the conduction-band bottom. (+1/0) lies 2.69 eV above the valence-band top and 2.50 eV below the conduction-band bottom. (0/−2) isn't settled, and came out 3.93 eV above the valence-band top and 1.26 eV below the conduction-band bottom. It takes more than one electron at once (negative U), and there the charge −1 lies 0.22 eV higher.", "Counting from the valence-band top, the study from r²SCAN's energies, in HSE06's gap of 3.6 eV, has (+2/+1) at 0.24 eV; (+1/0) at 1.63 eV; (0/−2) at 2.93 eV. That puts (+2/+1) 3.34 eV, (+1/0) 1.94 eV and (0/−2) 0.64 eV below HSE06's conduction-band bottom. Not all of that study's levels are settled.", "At a charge of 0, one O atom nearby moves 2.1 Å, into the empty site, and then has 2 O at 1.41 to 1.55 Å. At a charge of +1, with one unpaired electron and 96% of the atoms' spin on two O, one O atom nearby moves 2.2 Å, into the empty site, and then has 2 O at 1.31 to 1.48 Å. At a charge of −2, one O atom nearby moves 2.0 Å, into the empty site, and then has 2 O at 1.43 to 1.52 Å. At a charge of +2, one O atom nearby moves 1.6 Å, and then has 1 O at 1.39 Å, while one other O atom moves 1.3 Å towards the site, and 4 atoms have between them formed 2 O–O bonds of 1.39 Å.", "At a charge of +1, DD-RSH-CAM leaves a force of 3.0 eV/Å, net of any in the perfect cell, on an atom, so that state might gain up to some tenths of an eV by relaxing.", "At a charge of 0 at least one starting structure didn't settle, or rearranged the whole cell, and is left out.", "In the study in r²SCAN, the last hole at a charge of +2 is bound hardly more deeply, if at all, than one that traps itself in the perfect crystal, which gains perhaps 0.29 eV with its self-interaction avoided. So it may belong or pass to the host, and that charge may not be stable. In our tests on nine oxides of Zn, Cd or main-group metals, DD-RSH-CAM's gap was always wider than the measured one, by 0.7 eV on average. So this gap may be too wide, and levels may lie nearer one edge or both than is given."]}, "run_times": {"this_property": ["Our DFT code, r²SCAN DFPT permittivity and Born charges with their ground state (22 atoms, 48 k-points, further k-points of its own for the field's response): 41 s on 16 vCPUs (AMD EPYC).", "Our DFT code, RPA@r²SCAN dielectric matrix at one q-point with its ground state (22 atoms, 4 k-points, 1,308 empty bands, 150 eV screening cutoff): 50 s on 16 vCPUs (AMD EPYC).", "Our DFT code, DD-RSH-CAM single point (22 atoms, 36 k-points): 2.1 min on 16 vCPUs (AMD EPYC).", "Our DFT code, DD-RSH-CAM's screened stand-in single point with band energies (22 atoms, 36 k-points, bands at 2 k-points): 2.7 min on 16 vCPUs (AMD EPYC).", "Our DFT code, r²SCAN single point (22 atoms, 36 k-points): 19 s on 4 vCPUs (AMD EPYC).", "Our DFT code, HSE06 single point with band energies (22 atoms, 36 k-points, bands at 2 k-points): 2.7 min on 16 vCPUs (AMD EPYC).", "Our DFT code, r²SCAN single point with band energies (22 atoms, 64 k-points, bands at 4 k-points): 25 s on 4 vCPUs (AMD EPYC).", "Our DFT code, r²SCAN DFPT Γ-point phonons, permittivity and Born charges with their ground state (22 atoms, 48 k-points, further k-points of its own for the field's response): 2.1 min on 16 vCPUs (AMD EPYC).", "pydefect, finite-size charge corrections, 23 runs: 2 to 4 s each on 4 vCPUs (AMD EPYC), summing to 67 s.", "Its runs, timed or not, include those on the perfect crystal, and the semilocal search for the defect's structures."]}}